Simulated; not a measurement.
{"formula": "BaCuBS3", "space_group": "C2/m", "property": "Bader charges", "method": {"name": "r²SCAN, with Bader's analysis of the density", "program": "our DFT code", "known_error": "In our tests on over 100 crystals, our DFT code's and VASP's mean charges of an element differed by 0.01 e in the median, and by about 0.3 e at most, in perchlorates, where our DFT code's match a calculation with all the electrons."}, "notes": ["Sites are numbered by element in the order of the structure's list, and are given only where an element's atoms differ by 0.05 e or more.", "A Bader charge is not an oxidation state: in a salt it's usually smaller, and in an alloy it also counts how the atoms share the space.", "Our own script averages the atoms' charges, and gives any maximum of the density on a bond between two like atoms of a non-metal or metalloid to those atoms.", "The remaining notes are on the crystal's structure and ground state.", "r²SCAN puts Cu's and Ag's filled d levels too high, so such a compound's gap is typically 0.6 to 1.1 eV too narrow, and can close."], "values": {"mean_charges_e": {"Ba": 1.54, "Cu": 0.4, "B": 1.73, "S": -1.22}, "charges_of_unlike_sites_e": {"S1": -1.3, "S2": -1.18}, "mean_basin_volumes_Å3": {"Ba": 26.7, "Cu": 16.5, "B": 4.3, "S": 28.4}}, "structure": {"cell": {"a": 11.604, "b": 6.554, "c": 7.666, "beta": 114.52}, "sites": [["Ba", "4i", 0.199, 0, 0.7163], ["Cu", "4g", 0, 0.2028, 0], ["B", "4i", 0.4609, 0, 0.2524], ["S", "4i", 0.2924, 0, 0.1748], ["S", "8j", 0.0528, 0.2594, 0.2999]], "relaxed_in": "r²SCAN", "starting_structure": "a calculated one from the Alexandria database"}, "ground_state": {"method": "r²SCAN", "program": "our DFT code", "energy_above_hull_meV_per_atom": 44, "magnetic_order": "none"}, "run_times": {"this_property": ["Our DFT code, r²SCAN single point with Bader charges (12 atoms, 144 k-points): 30 s on 4 vCPUs (AMD EPYC)."]}}